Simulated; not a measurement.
{"formula": "Pd3CuAg2", "space_group": "P-3m1", "property": "plasma frequency and Fermi velocity", "method": {"name": "r²SCAN", "program": "The DFT code and BoltzTraP2 26.3.1", "known_error": "In our tests on 28 metals, its plasma frequencies missed the measured ones by 13% in the median and were mostly too high, most of all in the magnets Fe and FeSn, at 1.7 and 2.6 times the measured."}, "notes": ["BoltzTraP2 interpolated the bands from 683 irreducible k-points. The sums over the Fermi surface are at 300 K, without spin–orbit coupling. The plasma frequency is Drude's, unscreened. All electrons are taken to have one mean free path λ, which isn't calculated. Correlations that make electrons heavier are left out."], "values": {"plasma_frequency_eV": 6.22, "rms_fermi_velocity_1e5_m_per_s": 6.82, "resistivity_times_mean_free_path_1e-16_ohm_m2": 9.67, "lowest_plasma_frequency_eV": 5.44, "highest_plasma_frequency_eV": 6.58, "resistivity_times_mean_free_path_along_best_axis_1e-16_ohm_m2": 8.09, "resistivity_times_mean_free_path_along_worst_axis_1e-16_ohm_m2": 15.9}, "structure": {"cell": {"a": 2.793, "c": 13.417}, "sites": [["Pd", "1a", 0, 0, 0], ["Pd", "2d", "1/3", "2/3", 0.348], ["Cu", "1b", 0, 0, 0.5], ["Ag", "2d", "1/3", "2/3", 0.8264]], "relaxed_in": "r²SCAN", "starting_structure": "a calculated one from the Open Quantum Materials Database"}, "ground_state": {"method": "r²SCAN", "program": "dft", "energy_above_hull_meV_per_atom": 21, "magnetic_order": "none"}, "notes_on_the_results": {"notes": ["The plasma frequency is 6.58 eV in the ab plane and 5.44 along c, with a root mean square of 6.22. On their own k-mesh, these sums have 0.48 states per eV and atom at the Fermi level.", "The resistivity times λ is 8.09 × 10⁻¹⁶ Ω m² in the ab plane and 15.9 along c, with a harmonic mean of 9.67."]}, "run_times": {"this_property": ["r²SCAN single point with band energies, 4 runs (6 atoms, 576 k-points): from 14 s (bands at 101 k-points) to 30 s (bands at 320 k-points) on 4 vCPUs (AMD EPYC), summing to 90 s.", "r²SCAN single point with band energies (6 atoms, 576 k-points, bands at 683 k-points): 12 s on 16 vCPUs (AMD EPYC).", "BoltzTraP2, band interpolation and Boltzmann transport, 3 runs (6 atoms, 10 bands): from 19 s (101 irreducible k-points) to 26 s (683 irreducible k-points) on 4 vCPUs (AMD EPYC), summing to 67 s.", "Together these used 14 vCPU-minutes."]}}